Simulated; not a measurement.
{"formula": "TiCoZn", "space_group": "Cmcm", "property": "magnetic ground state among collinear orders", "method": {"name": "r²SCAN", "program": "dft", "known_error": "On metals of V to Ni other than oxides and halides in our tests, it told rightly whether a magnet has a net moment or is an antiferromagnet in 82 of 96, made strong magnets' net moments 14% too large on average, and gave moments to 13 of 22 that have no magnetic order. Its competing phases and elements may have used any of our builds. Put on one zero, their energies agreed within 0.13 meV per atom in nine of ten, but about one magnetic run in fifty ended in another state."}, "notes": ["The moments are spins alone, and a site's is that within a sphere whose radius is about 0.4 of its atom's shortest bond.", "r²SCAN puts the magnetic metals Cr, Fe and Co too low in energy beside many of their compounds, so one that has been made can seem unstable, most of all where that element is among its competing phases.", "Plain r²SCAN's moments in the antiferromagnetic metals that we tested were about right where the measured ones are large, but 1 to 2 μB too high where those are about 2 μB or less. Plain r²SCAN also gives moments, small or large, to many metals that have no magnetic order."], "caution": "Some of these results are doubtful; see the notes after them.", "values": {"magnetic_order": "antiferromagnetic", "kind_of_order_is_decided_in_this_method": false, "net_moment_μB_per_formula_unit": 0.0, "site_moments_μB": {"Co": [0.72, -0.72]}, "list_of_orders": [{"order": "the ground state's order (spins opposed in 2/3 of the Co–Co pairs at 3.95 Å)", "energy_meV_per_magnetic_atom": -1.7}, {"order": "no moments", "energy_meV_per_magnetic_atom": 0}]}, "structure": {"cell": {"a": 3.975, "b": 8.181, "c": 4.91}, "sites": [["Ti", "4c", 0, 0.2954, 0.25], ["Co", "4c", 0, 0.6063, 0.25], ["Zn", "4a", 0, 0, 0]], "relaxed_in": "r²SCAN", "starting_structure": "a calculated one from the Alexandria database"}, "ground_state": {"method": "r²SCAN", "program": "dft", "energy_above_hull_meV_per_atom": 78}, "notes_on_the_results": {"notes": ["By their coarse meshes of k-points, the list's energies can be several meV off.", "The magnetic order is undecided, since the lowest states are too close to rank with confidence. The values are for one of them. Spins are parallel out to 3.01 Å, and opposed in all of the Co–Co pairs at 3.94 Å and in none at 3.97 Å. The spins form alternating (100) layers, 2.0 Å apart. DFT often gives a metal weak moments that the real one lacks, so this one's may not be real.", "This is the lowest state found from 11 collinear starts. The list's distances and energies, per Co, are from rougher runs with fewer k-points, on the structure relaxed from parallel spins. With the two compared states relaxed and with the full k-points, this state lies 3.9 meV per Co below the state without moments."]}}